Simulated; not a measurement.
{"film": "amorphous In–Zn oxide (In:Zn = 1:3)", "defect": "one added H", "series": "Added H atoms in amorphous In–Zn oxide (In:Zn = 1:3), from site to site", "method": "Plane-wave PAW DFT in our DFT code, at the one k-point (¼, ¼, ¼) and at the film's own fixed lattice. r²SCAN found the structures, with the middle of a smooth cutoff at 330 eV in the searches and then at 540 eV. HSE06, DD-PBE0 and HISS are single points at those structures, at 510 eV. DD-PBE0 has 1/ε∞ = 0.252 of exact exchange, by the film's calculated ε∞, and HISS is a double range-separated hybrid. An even number of electrons was relaxed without spin, and then tested for a lower magnetic state in r²SCAN, but in the hybrids only at saddles with a narrow gap. \"HSE06, relaxed\" is no single point, but has each structure converged again in HSE06. At each charge DFT relaxed starting structures about the site, and for a full shell that stayed there a learned potential proposed more. The lowest form at the site was taken, which needn't be the lowest in the cell. Where hops were searched, it then settled, step by step, into any lower minimum that it reaches with its electrons kept, either over less than 0.2 eV or, if that minimum is no hop away, by a way no higher than its lowest hop. Values are for the settled form unless they say otherwise. H was searched throughout one sphere, of radius 3.5 Å about an O, so its forms lie at different places. At +1 it's a hydroxyl. At −1 it was searched as H⁻ on metal, and separately as a hydroxyl beside two electrons that metals trap within 4.2 Å of the H, and a level takes the lower of those in each method unless it says otherwise. That second search mostly began by drawing two metals together as the O between them made way. It had no learned potential, hops or settling, so how fast its form arises is unknown, and charge 0 wasn't started from it. A formation energy has the Fermi level at the conduction edge, counts O from ½O₂ and H from ½H₂ at rest, and has Kumagai and Oba's correction for a charge's images. A level (q/q′) is the Fermi level at which those charges tie. Levels are counted from the same method's conduction edge in the perfect cell, with its atoms at rest, so a negative one is in the gap and a positive one in the band. That edge is at Γ, from a 2×2×2 mesh. Electrons that spread over more than a quarter of the atoms are the band's, and give no value. Atoms' shares and charges, lengths and harmonic wavenumbers are r²SCAN's. A free energy adds the ideal gas and three modes for each atom that comes or goes, and no other change in the film's vibrations or edges. To see whether the glass itself had relaxed, each full shell's form was undone, with any missing O put back in the best of up to 25 holes. A form one hop away wasn't, and may include such a gain. It's the end of one of the lowest few hops, and others may end lower. In, Ga and Zn count as bonded to O within 2.65, 2.35 and 2.5 Å, and to H within 2.45, 2.2 and 2.25. A bond to O is broken or made if it passes that by 0.15 Å on both sides. Coordinates are in Å from the O, the vacant site, the H or the middle of two H.", "film's_making": "The film is modelled by 7 cubic, periodic and stoichiometric cells of 153 atoms, with no surface and no hydrogen of their own. A learned potential cooled each from a melt, at 30 K/ps from 1,900 to 700 K, at no pressure. Most compositions were cooled more slowly, but those like this one then tend to crystallise. 3 more of this film's cells were dropped for beginning to crystallise. r²SCAN relaxed the cells to zero pressure, though a cube keeps a shear stress of about 1 GPa, and aged them: it put a vacancy (neutral, and +2) or a proton at each O, or a hydride beside each metal atom, relaxed, undid that and relaxed again, and kept any form that was over 0.04 eV lower with no O–O or metal–metal bond. A wider search can still find lower ones. A sputtered or ALD film isn't made so, and its structure may differ.", "known_errors": "At 34 sites r²SCAN's search was repeated with twice the effort and another seed. Of their 60 forms, 49 kept their energy within 0.05 eV. Seven came out lower, by up to 0.4 eV (about 30% of r²SCAN's gap), and four higher, by up to 0.75. Forms in five compositions were relaxed again in cells eight times as large, in r²SCAN at the lower cutoff and with no new search. Some bare vacancies then gave their electrons to the band, and fell by 0.4 to 1.5 eV (30% of r²SCAN's gap or more), so the small cell can hold forms that a film wouldn't. They were all three neutral ones whose filled level lay within 0.3 eV of the conduction edge, three of 13 from there to 0.7, and seven of nine at +1 within 0.6, but none of 13 deeper forms. With electrons kept at the defect, 39 levels moved by 0.05 eV (root mean square; 4% of that gap), and 81 formation energies by 0.06, but 20 others, in which more than five atoms move over 0.5 Å, by 0.18 (15%). At the same structures, 16 r²SCAN levels differed in VASP by 0.04 eV, and 40 formation energies by 0.07 (root mean squares; 3 and 5% of the gap). From each method's conduction edge, 29 levels lay on average 0.57 eV higher in r²SCAN than in the RPA with G₀W₀'s edge, and 0.40 higher in HSE06 (19 and 14% of G₀W₀'s gap). DD-PBE0's and HISS's differed from the RPA's by 2 and 5% of it (root mean squares), though their gaps are 17% wider. Those tests were made before the hydroxyl was searched at −1. With about twice the starts its energy stayed within 0.05 eV at 17 of 24 sites, fell at six, by up to 0.3 eV (about 25% of r²SCAN's gap), and rose at one, by 0.4. A site then also starts from the whole cell's other minima, which lowered about one in eight, by a median of 0.3 eV and up to 1.2. Others may be missed by as much. In cells eight times as large, 20 forms with two electrons trapped beside one H were relaxed again too. Five of the nine whose filled level lay over r²SCAN's conduction edge or within 0.3 eV of it gave them to the band, but none of 11 deeper ones. With their electrons kept, their levels moved by 0.05 eV (root mean square; 3% of r²SCAN's gap). With the hydroxyl, 13 r²SCAN levels differed in VASP by 0.02 eV (2% of the gap), and 11 lay on average 0.57 eV over the RPA's, HSE06's 0.36 over, DD-PBE0's 0.04 under and HISS's 0.06 over (19, 12, 1 and 2% of G₀W₀'s gap). The correction for images puts its whole charge at the H, which by a model of two point charges lowers its level by about 0.02 eV.", "lab_check": "We found no measured thermodynamic level or formation energy of this defect in an amorphous film, so those and their trends with composition are unchecked. r²SCAN and HSE06 make H a shallow donor in crystalline ZnO, In₂O₃ and β-Ga₂O₃, as H or muonium is observed to be, while DD-PBE0 and HISS put its (+1/−1) level 0.3 eV under β-Ga₂O₃'s conduction edge. In dense amorphous InGaZnO₄ each method makes the lowest H⁺ stabler than the lowest H⁻ up to the conduction edge, in all eight cells, and in HSE06 no neutral atom was stable at any of 58 sites, as measured carriers and muons imply. A hydroxyl beside two trapped electrons, which was searched after that check, is stabler than the cell's lowest H⁺ at the edge in one of them in DD-PBE0 and HISS, and in none in r²SCAN or HSE06. With no bar set, H⁻'s filled level there (at the 50 or so sites where it stood out from the valence band) was on average 27% shallower in HSE06 than a measured state that grows with H but may be OH's, and 3 to 6% deeper in HISS and DD-PBE0. Five of hydrogen's harmonic wavenumbers in crystalline ZnO and In₂O₃ were 5.3% from measured ones in r²SCAN (root mean square, with the stretches' anharmonicity taken out), which just misses our bar of 5%. HSE06's gap of amorphous InGaZnO₄ is 21% under measured ones, and DD-PBE0's and HISS's are 8 to 9% over.", "cell": {"atoms": "In18 Zn54 O81", "side_Å": 12.36, "film's_density_g/cm³": 6.03}, "site": "cell 4, site 120, an O that was chosen at random, apart from its cell's others", "cell's_gap_eV": {"r²SCAN": 1.01, "HSE06": 2.14, "DD-PBE0": 2.85, "HISS": 3.04, "HSE06, relaxed": 2.18}, "calculated_static_permittivity_in_the_correction": 13.3, "charges": [{"charge": "+1", "starting_structures": "58, of which 16 went to another place or bonding", "hydrogen_is": "a hydroxyl", "hydrogen": [{"nearest_O_Å": 0.981, "next_O_Å": 1.93, "between_those_O_Å": 2.87, "nearest_O's_metals": "Zn at 1.96 Å (4 O), Zn at 2.10 Å (5 O), Zn at 2.13 Å (4 O)", "Bader_charge_e": 0.59}], "from_the_chosen_site_Å": 3.15, "film's_change": {"furthest_move": "O by 1.07 Å", "move_over_0.5_Å": "1 O", "bonds_broken": "3 Zn–O", "bonds_made": "1 Zn–O"}, "atoms_within_3.5_Å_xyz": "H 0.00 0.00 0.00; O -0.52 0.63 -0.54; O 1.47 -1.13 0.54; Zn 1.19 -1.81 -1.30; Zn 0.89 1.32 -1.99; Zn -0.87 2.40 0.24; O -0.78 -1.82 -1.65; Zn -1.53 -2.09 0.11; Zn -0.79 0.52 2.45; Zn 2.65 0.34 0.18; Zn -1.41 -0.08 -2.30; O -1.69 -1.20 1.88; O 0.01 2.29 1.95; O 2.08 2.11 -0.74; O 1.94 -0.36 -2.44; Zn 1.98 -0.81 2.69", "H's_wavenumbers_cm⁻¹": [3389, 1021, 859], "formation_energy_eV": {"r²SCAN": -1.09, "HSE06": -0.93, "DD-PBE0": -0.63, "HISS": -0.65, "HSE06, relaxed": -0.9}, "of_which_the_images'_correction_in_r²SCAN_eV": 0.1, "to_add_for_a_free_energy_eV": {"for its H, against 0.05 bar of H₂": {"100 °C": 0.44, "250 °C": 0.57}}}, {"charge": "0", "searched_without": "any start from the hydroxyl beside trapped electrons, which with one electron may be a form too, and the lowest", "starting_structures": "2, of which 2 gave electrons to the conduction band", "no_form": "r²SCAN found none here, and the hybrids weren't tried."}, {"charge": "−1", "searched_as": "H⁻ on metal", "starting_structures": "45, of which 6 went to another place or bonding and 10 gave electrons to the conduction band", "hydrogen_is": "H on metal", "hydrogen": [{"nearest_O_Å": 2.274, "its_metals": "Zn at 1.61 Å (3 O), Zn at 1.65 Å (3 O)", "Bader_charge_e": -0.42}], "from_the_chosen_site_Å": 2.17, "film's_change": {"furthest_move": "O by 0.70 Å", "move_over_0.5_Å": "1 O and 1 Zn", "bonds_broken": "2 Zn–O", "bonds_made": "2 Zn–O"}, "atoms_within_3.5_Å_xyz": "H 0.00 0.00 0.00; Zn -0.36 1.22 -0.98; Zn -1.25 -0.17 1.07; O 2.23 0.23 0.40; O -0.47 -2.09 0.94; O -1.50 -0.13 -2.04; In -1.02 -2.20 -1.13; O 1.10 -1.95 -1.53; O -0.38 0.54 2.63; Zn 1.59 0.57 2.15; O -1.05 2.55 0.31; In 1.78 -2.08 0.51; O 1.28 1.58 -2.01; Zn 1.89 -0.26 -2.40; O -3.06 0.26 0.45; Zn 2.66 1.82 -0.58", "H's_wavenumbers_cm⁻¹": [1757, 1323, 654], "highest_filled_Kohn–Sham_level_with_over_8%_on_H,_where_near_or_over_the_valence_edge_eV": {"r²SCAN": -0.65, "HSE06": -1.64, "DD-PBE0": -2.34, "HISS": -2.46, "HSE06, relaxed": -1.66}, "formation_energy_eV": {"r²SCAN": 1.49, "HSE06": 1.31, "DD-PBE0": 0.99, "HISS": 0.95, "HSE06, relaxed": 1.29}, "of_which_the_images'_correction_in_r²SCAN_eV": 0.1, "to_add_for_a_free_energy_eV": {"for its H, against 0.05 bar of H₂": {"100 °C": 0.35}}}, {"charge": "−1", "searched_as": "a hydroxyl beside two trapped electrons", "starting_structures": "101, of which 57 gave electrons to the conduction band, 7 went to another place or bonding and 3 trapped their charge elsewhere in the film", "hydrogen_is": "a hydroxyl", "hydrogen": [{"nearest_O_Å": 0.976, "next_O_Å": 2.03, "between_those_O_Å": 2.79, "nearest_O's_metals": "Zn at 2.09 Å (4 O), Zn at 2.13 Å (5 O), In at 2.19 Å (6 O)", "Bader_charge_e": 0.59}], "trapped_electrons": {"of_the_highest_filled_level": "Zn with 3 O has 19% (and gains 0.49 e), Zn with 3 O has 18% (and gains 0.49 e)", "closest_of_those_metals": "Zn–Zn at 2.45 Å, against 3.62 in the perfect film"}, "from_the_chosen_site_Å": 3.13, "film's_change": {"furthest_move": "Zn by 1.22 Å", "move_over_0.5_Å": "1 Zn and 1 O", "bonds_broken": "2 Zn–O"}, "atoms_within_3.5_Å_xyz": "H 0.00 0.00 0.00; O 0.69 0.56 0.41; O 0.06 -1.75 -1.03; Zn 2.13 -0.75 -0.46; Zn 0.97 -0.20 2.33; Zn -1.90 -1.62 -0.60; O -2.12 -0.82 1.21; In 0.55 2.66 -0.20; O 1.90 -1.71 1.35; O -2.55 0.06 -1.49; Zn -2.43 1.14 1.32; Zn 0.80 -3.04 0.25; O -1.70 2.65 0.19; Zn -1.15 -2.19 2.20; O -0.09 2.56 -2.24", "H's_wavenumbers_cm⁻¹": [3559, 930, 702], "trapped_electrons'_Kohn–Sham_level_eV": {"r²SCAN": 0.28, "HSE06": -0.13, "DD-PBE0": -0.77, "HISS": -0.46, "HSE06, relaxed": -0.27}, "formation_energy_eV": {"r²SCAN": 1.38, "HSE06": 1.3, "DD-PBE0": 1.0, "HISS": 1.12, "HSE06, relaxed": 1.25}, "of_which_the_images'_correction_in_r²SCAN_eV": 0.09, "to_add_for_a_free_energy_eV": {"for its H, against 0.05 bar of H₂": {"100 °C": 0.44}}, "relaxed_at_+1,_in_r²SCAN_at_the_lower_cutoff": {"over_the_form_given_at_+1_eV": 0.76, "film's_furthest_atom_from_its_first_place_Å": 0.83}}], "level_(+1/−1)_from_the_conduction_edge_eV": {"r²SCAN": 1.23, "HSE06": 1.11, "DD-PBE0": 0.81, "HISS": 0.8, "HSE06, relaxed": 1.08}, "that_level_with_each_form_at_−1_eV": {"searched as H⁻ on metal": {"r²SCAN": 1.29, "HSE06": 1.12, "DD-PBE0": 0.81, "HISS": 0.8, "HSE06, relaxed": 1.1}, "searched as a hydroxyl beside two trapped electrons": {"r²SCAN": 1.23, "HSE06": 1.11, "DD-PBE0": 0.81, "HISS": 0.88, "HSE06, relaxed": 1.08}}, "stable_charge_at_the_conduction_edge,_before_any_hop": {"r²SCAN": "+1", "HSE06": "+1", "DD-PBE0": "+1", "HISS": "+1", "HSE06, relaxed": "+1"}, "those_methods_agree_on_it": true, "notes": ["At charge +1, the film doesn't go back once the defect is undone, but in r²SCAN stays 0.18 eV over where it began.", "In the second form at −1, in r²SCAN, HSE06 and relaxed HSE06, the highest filled level lies over the conduction edge or within 0.3 eV of it, so in a larger cell the band may take its electrons."], "note_on_the_runs": "A run of rough relaxations has up to four, with the time of all and the steps of the longest.", "run_times": ["rough r²SCAN relaxations of a search, in our DFT code, 31 runs (153 to 154 atoms): 49 to 480 s each on 8 vCPUs (AMD EPYC).", "relaxations with a learned potential, and not DFT, 2 runs (154 atoms): 4 to 6 s each on one shared H100.", "r²SCAN relaxation and single point, in our DFT code, 4 runs (153 to 154 atoms): 116 to 169 s each on 8 vCPUs (AMD EPYC).", "single points in HSE06, DD-PBE0, HISS, with the search for lower states, in our DFT code, 3 runs (153 to 154 atoms): 33 to 40 s each on one H200.", "HSE06 relaxation and single point, in our DFT code, 3 runs (153 to 154 atoms): 17 to 33 s each on one H200.", "r²SCAN force constants by finite differences, in our DFT code, 3 runs (154 atoms): 165 to 588 s each on 8 vCPUs (AMD EPYC, Intel Xeon).", "the molecule H₂ in each method, in our DFT code (2 atoms): 55 s on one H200.", "rough r²SCAN relaxations of a search, in our DFT code, 28 runs (153 to 154 atoms): 121 to 1,547 s each on 4 vCPUs (AMD EPYC, Intel Xeon).", "single points in HSE06, DD-PBE0, HISS, with the search for lower states, in our DFT code (154 atoms): 1,331 s on 16 vCPUs (Intel Xeon).", "HSE06 relaxation and single point, in our DFT code (154 atoms): 367 s on 16 vCPUs (AMD EPYC).", "rough r²SCAN relaxations of a search, in our DFT code (153 atoms): 7 s on one H200.", "r²SCAN relaxation and single point, in our DFT code (153 atoms): 16 s on one H200.", "single points in r²SCAN, HSE06, DD-PBE0, HISS, with the search for lower states, in our DFT code (153 atoms): 109 s on one H200.", "single points in HSE06, with the search for lower states, in our DFT code (153 atoms): 31 s on one H200."]}